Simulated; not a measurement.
{"formula": "AlP", "space_group": "F-43m", "property": "relaxed structure and ground state", "method": {"name": "PBEsol", "program": "dft", "in_general": "The crystal is relaxed with density functional theory in a plane-wave PAW code, using PBEsol, a GGA functional, with spin. DFT starts from a learned potential's guess (PET-MAD or PET-OMat) where that lies near the starting structure, and from the starting structure too where the guess goes far. A few collinear magnetic orders are tried wherever a moment survives, and the relaxation keeps the starting symmetry unless such an order lowers it. All this is at 0 K, for perfectly ordered crystals, without zero-point energy, spin–orbit coupling, a Hubbard U or long-range dispersion forces."}, "structure": {"cell": {"a": 5.471}, "sites": [["Al", "4a", 0, 0, 0], ["P", "4c", 0.25, 0.25, 0.25]], "relaxed_in": "PBEsol", "starting_structure": "a measured one from the Crystallography Open Database", "before_relaxation": {"space_group": "F-43m", "cell": {"a": 5.451}, "sites": [["Al", "4a", 0, 0, 0], ["P", "4c", 0.25, 0.25, 0.25]]}}, "values": {"volume_Å3_per_atom": 20.47, "density_g_per_cm3": 2.35, "formation_energy_eV_per_atom": -0.576, "band_gap_eV": 1.45, "least_direct_gap_eV": 3.14, "magnetic_order": "none"}, "measured": ["Measured at an unlisted temperature: a = 5.451 Å (Wyckoff, Crystal Structures, volume 1, 1963; COD 9008831). That cell is probably in the old kX units, and so may be 0.2% too short. The relaxed volume is 1.1% larger."], "notes_on_the_results": {"notes": ["Relaxed AlP: space group F-43m, 2 atoms in the primitive cell, 20.47 Å³ per atom, 2.35 g/cm³", "Neighbours: Al has 4 P at 2.37 Å [AlP₄ tetrahedron]. P has 4 Al at 2.37 Å. The shortest Al–Al distance is 3.87 Å.", "Formation energy: −0.576 eV per atom, from fcc Al (space group Fm-3m) and black P (space group Cmce; measured enthalpies start from red P or else from white P, which lies higher).", "Magnetism: no moments survive from a start with parallel spins.", "Band gap (PBEsol): 1.45 eV, indirect, from Γ to X. The least direct gap is 3.14 eV, at Γ."]}, "run_times": {"this_calculation": ["The learned potential PET-MAD, first guess at the structure, which DFT may not use (2 atoms): 13 s on 4 vCPUs (AMD EPYC).", "PBEsol single point, 2 runs (2 atoms): 1 s (6×6×6 k-mesh, spin-polarised) and 1 s (1,024 k-points) on 4 vCPUs (Intel Xeon).", "PBEsol relaxation (2 atoms, 6×6×6 k-mesh, 4 steps): 3 s on 4 vCPUs (Intel Xeon).", "PBEsol single point with band energies, 4 runs (2 atoms, 6×6×6 k-mesh): from 1 s (bands at 68 k-points) to 1 s (bands at 11 k-points) on 4 vCPUs (Intel Xeon), summing to 4 s.", "Together these used 88 vCPU-seconds."]}}